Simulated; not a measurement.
{"formula": "PdTeI2", "space_group": "P-1", "property": "infrared spectrum", "method": {"name": "r²SCAN+rVV10, from the harmonic vibrations at Γ and the Born charges, with the response to a field in r²SCAN", "program": "dft", "known_error": "In our tests of r²SCAN on 200 measured infrared and Raman lines of 41 crystals, half of the frequencies were within 1.6% and nine in ten within 7%, soft ones worst, but no intensity was compared with a measurement."}, "notes": ["By symmetry, the optical modes are 12Ag, seen in Raman spectra alone; and 9Au, seen in infrared spectra alone.", "Only a few kinds of bond are examined in naming a mode's motion, so it may also stretch others.", "The lines are at their harmonic, transverse frequencies. Stability away from Γ wasn't calculated. Intensities are areas, averaged over directions and for a mole of the formula as it's written. A relative one has the largest as 100, and is null where symmetry forbids the line. Only the main shares of the kinetic energy are given.", "The values leave out spin–orbit coupling."], "caution": "Some of these results are doubtful; see the notes after them.", "structure": {"cell": {"a": 4.151, "b": 7.009, "c": 9.319, "alpha": 68, "beta": 84.76, "gamma": 86.71}, "sites": [["Pd", "2i", 0.2443, 0.2552, 0.4865], ["Te", "2i", 0.309, 0.9912, 0.3498], ["I", "2i", 0.1869, 0.4607, 0.6883], ["I", "2i", 0.2764, 0.7934, 0.9214]], "relaxed_in": "r²SCAN+rVV10", "starting_structure": "a calculated one from the Materials Project"}, "values": {"infrared_active_lines": 9, "strongest_line_cm-1": null}, "ground_state": {"method": "r²SCAN+rVV10", "program": "dft", "energy_above_hull_meV_per_atom": 6, "magnetic_order": "none"}, "notes_on_the_results": {"notes": ["In r²SCAN+rVV10 the gap is only 0.23 eV, under the 0.3 eV that we ask of an infrared spectrum. So the spectrum's numbers are only as calculated, and none but the number of lines counts as a value.", "The Born charges, as means over directions and each element's atoms, are 0.43 for Pd, 3.26 for Te and −1.84 for I. A line's dipole needn't follow from the mean Born charges, since their principal values run from −0.28 to 1.66 for Pd, from 1.01 to 6.31 for Te and from −3.36 to −0.52 for I.", "The remaining notes are on the crystal's structure and ground state.", "In r²SCAN+rVV10, a gap as narrow as this crystal's is often half the real one, or less."]}, "run_times": {"this_property": ["r²SCAN+rVV10 finite-difference Γ-point phonons with their ground state (8 atoms, 160 k-points): 2.1 min on 16 vCPUs (AMD EPYC).", "r²SCAN DFPT permittivity and Born charges with their ground state (8 atoms, 160 k-points, 546-point k-mesh for the density and further k-points of its own for the field's response): 7.9 min on 16 vCPUs (Intel Xeon).", "Together these used 2.7 vCPU-hours."]}}